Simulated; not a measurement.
{"formula": "TiNiCuIn", "space_group": "F-43m", "property": "surface energy and work function", "of": {"face": "(1 1 0)", "termination": "TiNiCuIn, with TiNiCuIn at 2.17 Å beneath it as cut"}, "method": {"name": "r²SCAN on a slab", "program": "dft", "known_error": "In our r²SCAN tests, work functions were 0.2 eV too low on average and up to 0.7 (37 faces of 16 crystals), and five elements' mean surface energies within 21% of measurement; compounds' are untested."}, "notes": ["The slab has no spin, so any moment that Ni would take up at the face is left out.", "The surface stress is rough: in our test on one face of a metal, it went from 0.8 to 1.9 N/m with the mesh and the thickness.", "The cut breaks 15.1 Ni–Cu (3.06 Å), 15.1 Ti–In (3.06 Å), 7.5 Cu–In (2.65 Å), 7.5 Ni–In (2.65 Å), 7.5 Ti–Cu (2.65 Å) and 7.5 Ti–Ni (2.65 Å) bonds per nm², for the two new faces together.", "The slab is bare and stoichiometric. A learned potential (PET-OMat) chose its cut and starting positions, from which r²SCAN relaxed it. A reconstruction may have been missed, and no other thickness was tried."], "values": {"surface_energy_J_per_m2": 1.68, "work_function_eV": 4.42, "tensile_surface_stress_averaged_over_directions_N_per_m": 2.3, "outer_atoms_move_out_from_slab_middle_A": {"Ti": -0.06, "Ni": -0.2, "Cu": -0.04, "In": 0.17}}, "structure": {"cell": {"a": 6.126}, "sites": [["Ti", "4a", 0, 0, 0], ["Ni", "4c", 0.25, 0.25, 0.25], ["Cu", "4d", 0.75, 0.75, 0.75], ["In", "4b", 0.5, 0.5, 0.5]], "relaxed_in": "r²SCAN", "starting_structure": "a calculated one from the Open Quantum Materials Database", "slab": {"atoms": 28, "thickness_A": 15.2, "surface_cell": {"a": 4.33, "b": 6.13, "gamma": 90.0}}}, "ground_state": {"method": "r²SCAN", "program": "dft", "energy_above_hull_meV_per_atom": 12, "magnetic_order": "none"}, "run_times": {"this_property": ["The learned potential PET-OMat, first guess at the structure, which DFT may not use (4 atoms): 9 s on 4 vCPUs (AMD EPYC).", "The learned potential PET-OMat, screening and relaxations of candidate slabs, 3 runs (at most 112 atoms): from 36 s (1 face) to 1.7 min (8 faces) on 16 vCPUs (AMD EPYC), summing to 3.1 min.", "r²SCAN relaxation in a fixed cell, 6 runs (cell with vacuum): from 24 s (16 atoms, 81 k-points, 4 steps) to 3.4 min (40 atoms, 45 k-points, 6 steps) on 16 vCPUs (Intel Xeon), summing to 11 min.", "r²SCAN single point, 7 runs: from 41 s (20 atoms, 169 k-points, cell with vacuum) to 3.2 min (40 atoms, 91 k-points, cell with vacuum) on 16 vCPUs (Intel Xeon), summing to 13 min.", "r²SCAN single point, 5 runs: from 53 s (16 atoms, 169 k-points, cell with vacuum) to 2.0 min (4 atoms, 3,510 k-points) on 4 vCPUs (Intel Xeon), summing to 6.5 min.", "Together these used 7.8 vCPU-hours.", "These runs were for 6 cuts of its faces together."]}}